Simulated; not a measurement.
{"formula": "Ba3Ag2In9", "space_group": "Immm", "property": "orbital make-up of the electronic states", "method": {"name": "r²SCAN, with Löwdin's projections of the states", "program": "our DFT code", "known_error": "In our tests on 61 crystals, our DFT code and VASP agreed within 0.05 eV on a centre and 1 point on a share nine times in ten, but another choice of orbitals often changes a share by 10 to 60% of itself, and typically moves a centre by 0.1 eV, or by 0.3 for an early metal's d and 0.7 for a metal's p."}, "notes": ["Our DFT code projects the states on free atoms' orbitals, made orthogonal by Löwdin's method, and our own script averages over energy, so counts and shares are approximate.", "A shell's centre is the mean energy of the middle 80% of its filled states, over all its element's atoms, and its marks are the means around their 10% and 90% points. Its count includes its share of the bonds, so a formally empty shell has one too.", "Energies are from the Fermi level, and states are counted down to −12 eV, or −17 for Ba 5p, In 5s and In 5p. A shell may have gaps between its marks, so its centre is a mean and needn't be a level. Weight in a distant band can pull a mark far out, and the centre too.", "Densities of states are of both spins, and are converged to about 5%, except beside narrow peaks and in dips. Those at the Fermi level are averaged over about 0.1 eV, so beside a steep edge they take in its tail.", "The rest of the states lies in shells that aren't named, such as most elements' outer s, or in no orbital, as between the atoms. Most metals' empty p shells aren't projected on, so their neighbours' counts and shares take in part of that weight.", "The empty d shell of Ba is projected on for the shares, and not for the counts.", "The d shell of Ba is wide enough to take in part of the neighbours' states, so its weight at the Fermi level can be too high.", "These states are calculated without spin–orbit coupling, which would split Ba 5p and In 5p."], "values": {"filled_shells": {"Ba 5p": {"electrons_per_atom": 5.9, "centre_eV": -13.83, "lower_mark_eV": -14.0, "upper_mark_eV": -13.2}, "Ag 4d": {"electrons_per_atom": 9.8, "centre_eV": -4.85, "lower_mark_eV": -5.4, "upper_mark_eV": -4.2}, "In 5s": {"electrons_per_atom": 1.2, "centre_eV": -5.55, "lower_mark_eV": -7.8, "upper_mark_eV": -2.1}, "In 5p": {"electrons_per_atom": 2.4, "centre_eV": -2.5, "lower_mark_eV": -7.2, "upper_mark_eV": -0.5}}, "states_at_the_fermi_level_per_eV_per_atom": 0.28, "mean_states_per_eV_per_atom_in_ranges_from_the_fermi_level": {"−1.5 to 0 eV": 0.5, "−0.3 to 0 eV": 0.32, "0 to 0.3 eV": 0.28, "0 to 1.5 eV": 0.37}, "shares_at_the_fermi_level_percent": {"In 5p": 55, "Ba 5d": 26, "In 5s": 10, "Ag 4d": 2, "the rest": 7}, "states_at_the_fermi_level_per_eV_per_atom_of_its_element": {"Ba 5d": 0.34, "Ag 4d": 0.035, "In 5s": 0.044, "In 5p": 0.24}}, "structure": {"cell": {"a": 5.003, "b": 10.893, "c": 14.534}, "sites": [["Ba", "2a", 0, 0, 0], ["Ba", "4i", 0, 0, 0.3057], ["Ag", "4h", 0, 0.1977, 0.5], ["In", "2d", 0.5, 0, 0.5], ["In", "8l", 0, 0.2805, 0.1394], ["In", "8l", 0, 0.3631, 0.3429]], "relaxed_in": "r²SCAN", "starting_structure": "a calculated one from the Alexandria database"}, "ground_state": {"method": "r²SCAN", "program": "our DFT code", "energy_above_hull_meV_per_atom": 38, "magnetic_order": "none"}, "notes_on_the_results": {"notes": ["Within 1.5 eV of the Fermi level the density of states, per eV and atom and averaged over about 0.1 eV, is highest (0.73) at −0.85 eV. It stays above half of that from −1.98 to −0.28 eV, which reaches beyond those 1.5 eV. Within 1.5 eV of the Fermi level it is lowest (0.27) at +0.05 eV."]}, "run_times": {"this_property": ["Our DFT code, r²SCAN single point with density of states, 2 runs (14 atoms, 8×8×8 k-mesh, 15×15×15 k-mesh for the density of states): 2.4 min each on 16 vCPUs (AMD EPYC).", "Of these, the runs added for the analysis of the shells (methods run: r²SCAN) used 38 vCPU-minutes.", "Of these, the runs added for the analysis of the Fermi level (methods run: r²SCAN) used 38 vCPU-minutes.", "A calculation may also rest on runs that weren't added for it."]}}